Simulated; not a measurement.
{"formula": "Cd5TeSe4", "space_group": "P3m1", "property": "orbital make-up of the electronic states", "method": {"name": "r²SCAN+rVV10, with Löwdin's projections of the states", "program": "our DFT code", "known_error": "In our tests on 61 crystals, our DFT code and VASP agreed within 0.05 eV on a centre and 1 point on a share nine times in ten, but another choice of orbitals often changes a share by 10 to 60% of itself, and typically moves a centre by 0.1 eV, or by 0.3 for an early metal's d and 0.7 for a metal's p."}, "notes": ["Our DFT code projects the states on free atoms' orbitals, made orthogonal by Löwdin's method, and our own script averages over energy, so counts and shares are approximate.", "A shell's centre is the mean energy of the middle 80% of its filled states, over all its element's atoms, and its marks are the means around their 10% and 90% points. Its count includes its share of the bonds, so a formally empty shell has one too.", "In our tests against measurement (in arXiv:1505.05245 and arXiv:2007.11150), r²SCAN put the d states of Zn and Cd 1.6 to 3.2 eV too high.", "Energies are from the valence-band top, and states are counted down to −17 eV. A shell may have gaps between its marks, so its centre is a mean and needn't be a level. Weight in a distant band can pull a mark far out, and the centre too.", "The shares of the highest filled and the lowest empty state are means over any states that are degenerate with them. Those within 0.3 eV can differ, since a flatter band nearby can outweigh that state.", "These states are calculated without spin–orbit coupling, which would split Se 4p and Te 5p, and could mix or swap the make-up of the band edges.", "The remaining notes are on the crystal's structure and ground state.", "The ground state's band edges weren't searched for again with spin–orbit coupling, so its gap with that may be too wide. The ground state's two gaps alone don't show whether spin–orbit coupling has inverted the bands.", "With spin–orbit coupling a gap in r²SCAN+rVV10 is usually too narrow, unless the bands are inverted, so it needn't be nearer the real one than the gap without."], "caution": "Some of these results are doubtful; see the notes after them.", "structure": {"cell": {"a": 4.374, "c": 35.711}, "sites": [["Cd", "1a", 0, 0, 0], ["Cd", "1a", 0, 0, 0.1949], ["Cd", "1a", 0, 0, 0.3898], ["Cd", "1a", 0, 0, 0.5847], ["Cd", "1a", 0, 0, 0.7922], ["Cd", "1b", "1/3", "2/3", 0.0975], ["Cd", "1b", "1/3", "2/3", 0.2923], ["Cd", "1b", "1/3", "2/3", 0.4872], ["Cd", "1b", "1/3", "2/3", 0.6817], ["Cd", "1b", "1/3", "2/3", 0.8895], ["Te", "1a", 0, 0, 0.7133], ["Te", "1a", 0, 0, 0.921], ["Se", "1a", 0, 0, 0.1207], ["Se", "1a", 0, 0, 0.3155], ["Se", "1a", 0, 0, 0.5104], ["Se", "1b", "1/3", "2/3", 0.0233], ["Se", "1b", "1/3", "2/3", 0.2181], ["Se", "1b", "1/3", "2/3", 0.413], ["Se", "1b", "1/3", "2/3", 0.6078], ["Se", "1b", "1/3", "2/3", 0.8156]], "relaxed_in": "r²SCAN+rVV10", "starting_structure": "a calculated one from the Alexandria database"}, "values": {"filled_shells": {"Cd 4d": {"electrons_per_atom": 10.0, "centre_eV": -8.52, "lower_mark_eV": -8.8, "upper_mark_eV": -8.1}, "Te 5s": {"electrons_per_atom": 1.9, "centre_eV": -10.94, "lower_mark_eV": -11.4, "upper_mark_eV": -7.0}, "Te 5p": {"electrons_per_atom": 5.1, "centre_eV": -2.13, "lower_mark_eV": -4.8, "upper_mark_eV": -0.7}, "Se 4p": {"electrons_per_atom": 5.2, "centre_eV": -2.66, "lower_mark_eV": -5.2, "upper_mark_eV": -1.4}}, "shares_within_0.3_eV_of_the_valence_band_top_percent": {"Te 5p": 86, "Se 4p": 7, "Cd 4d": 4, "the rest": 3}, "shares_within_0.3_eV_of_the_conduction_band_bottom_percent": {"Se 4p": 10, "Te 5p": 2, "Te 5s": 2, "the rest": 85}, "shares_of_the_highest_filled_state_percent": {"Te 5p": 87, "Se 4p": 7, "Cd 4d": 4, "the rest": 2}, "shares_of_the_lowest_empty_state_percent": {"Te 5s": 3, "Se 4p": 1, "the rest": 96}}, "ground_state": {"method": "r²SCAN+rVV10", "program": "our DFT code", "energy_above_hull_meV_per_atom": 12, "magnetic_order": "none"}, "notes_on_the_results": {"notes": ["The rest of the states lies in shells that aren't named, such as most elements' outer s, or in no orbital, as between the atoms. At the conduction-band bottom it is so large that the named shells are a poor description. Most metals' empty p shells aren't projected on, so their neighbours' counts and shares take in part of that weight.", "The remaining notes are on the crystal's structure and ground state.", "In r²SCAN+rVV10, a gap as narrow as this crystal's is often half the real one, or less."]}, "run_times": {"this_property": ["Our DFT code, r²SCAN+rVV10 single point with density of states (20 atoms, 192 k-points, 675-point k-mesh for the density of states): 1.9 min on 16 vCPUs (AMD EPYC)."]}}